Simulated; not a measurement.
{"formula": "Mg5SnBr12", "space_group": "C2/m", "property": "relaxed structure and formation energy", "method": {"name": "r²SCAN+rVV10", "program": "dft", "known_error": "On layered crystals in our tests, it missed measured formation enthalpies by 0.08 eV per atom and volumes by 1.9% on average. Its competing phases and elements may have used any of our builds. Put on one zero, their energies agreed within 0.13 meV per atom in nine of ten, but about one magnetic run in fifty ended in another state."}, "notes": ["A learned potential took the relaxation's first steps, and DFT finished it. No distortion of lower symmetry was looked for, except any that an order of spins or orbitals brings, so the crystal may be unstable against one.", "The values with spin–orbit coupling rest on a further run, with no atom moved. All the others leave it out.", "The hull is built from a list of measured and predicted phases of these elements, in the same method. Most of those were relaxed by a learned potential and then loosely by DFT, which in a few left the potential's cell as it was.", "A label such as Mg1 counts that element's sites, in the structure's order.", "The formation energy is relative to hcp Mg, grey Sn and solid Br₂.", "Our list of phases has no other structure of this formula, so none was compared.", "The gap of a halide in r²SCAN+rVV10 is typically 25 to 35% too narrow, by our tests."], "caution": "Some of these results are doubtful; see the notes after them.", "values": {"formation_energy_eV_per_atom": -1.542, "energy_above_hull_meV_per_atom": 22, "cohesive_energy_eV_per_atom": 3.23, "band_gap_eV": 3.35, "density_g_per_cm3": 3.98, "volume_Å3_per_atom": 27.76, "magnetic_order": "none", "formation_energy_with_spin_orbit_eV_per_atom": -1.536, "band_gap_with_spin_orbit_eV": 3.29, "dimensions_of_bonding": 2, "is_polar": false, "nearest_neighbours_Å": {"Mg–Br": 2.67, "Sn–Br": 2.94}, "neighbours": {"Mg1, Mg2 and Mg3": "6 Br at 2.67 to 2.71 Å [MgBr₆ octahedron, angles 86 to 97°]", "Sn": "6 Br at 2.94 Å [SnBr₆ octahedron, angles 86 to 94°]", "Br1 and Br4": "2 Mg at 2.67 Å and 1 Sn at 2.94 Å", "Br2 and Br3": "3 Mg at 2.69 to 2.71 Å"}, "shortest_distances_of_other_pairs_Å": {"Mg–Mg": 3.91, "Mg–Sn": 3.92}, "lowest_mixture_of_other_formulas": [{"formula": "MgBr2", "space_group": "P-3m1", "share_of_atoms": 0.833, "formation_energy_eV_per_atom": -1.71, "structure_is_from": "the Materials Project"}, {"formula": "SnBr2", "space_group": "Pnma", "share_of_atoms": 0.167, "formation_energy_eV_per_atom": -0.832, "structure_is_from": "the Materials Project"}], "energy_above_that_mixture_meV_per_atom": 22}, "structure": {"cell": {"a": 6.782, "b": 11.747, "c": 12.746, "beta": 100.22}, "sites": [["Mg", "2a", 0, 0, 0], ["Mg", "4g", 0, 0.3336, 0], ["Mg", "4h", 0, 0.1667, 0.5], ["Sn", "2d", 0, 0.5, 0.5], ["Br", "4i", 0.1761, 0, 0.6256], ["Br", "4i", 0.3732, 0, 0.1182], ["Br", "8j", 0.1281, 0.1664, 0.8836], ["Br", "8j", 0.2248, 0.3171, 0.6256]], "relaxed_in": "r²SCAN+rVV10", "before_relaxation": {"source": "a calculated one from the Alexandria database", "space_group": "C2/m", "cell": {"a": 6.878, "b": 11.918, "c": 14.272, "beta": 90.11}, "sites": [["Mg", "2a", 0, 0, 0], ["Mg", "4g", 0, 0.3334, 0], ["Mg", "4h", 0, 0.1667, 0.5], ["Sn", "2d", 0, 0.5, 0.5], ["Br", "4i", 0.1341, 0, 0.611], ["Br", "4i", 0.3339, 0, 0.1035], ["Br", "8j", 0.1664, 0.1666, 0.8967], ["Br", "8j", 0.1833, 0.3169, 0.6109]]}}, "notes_on_the_results": {"notes": ["Through their 6 Br, Mg1 and Mg2 each share edges with 6 Mg. Through its 6 Br, Mg3 shares edges with 3 Mg and 3 Sn. Through its 6 Br, Sn shares edges with 6 Mg.", "The strongest bonds, judged by their lengths, form layers, and the shortest contact between those is Br–Br at 3.89 Å.", "No moments survive from a start with parallel spins.", "Whether the band gap is direct is left open, since the calculated cell is nearly 3 copies of a smaller one, whose bands it folds together."]}, "run_times": {"relaxation_and_ground_state": ["The learned potential PET-MAD, first guess at the structure, which DFT may not use (18 atoms): 7 s on 4 vCPUs (AMD EPYC).", "r²SCAN+rVV10 single point, 2 runs (18 atoms): 10 s (12 k-points) and 45 s (16 k-points, spin-polarised) on 4 vCPUs (Intel Xeon).", "r²SCAN+rVV10 relaxation, 3 runs (18 atoms): from 8 s (24 k-points, 2 steps) to 20 s (105 k-points, 2 steps) on 16 vCPUs (Intel Xeon), summing to 45 s.", "r²SCAN+rVV10 single point with band energies, 3 runs (18 atoms, 24 k-points): from 5 s (bands at 20 k-points) to 11 s (bands at 56 k-points) on 16 vCPUs, summing to 23 s.", "r²SCAN+rVV10+SOC single point with band energies (18 atoms, 12 k-points, bands at 12 k-points): 18 s on 16 vCPUs (Intel Xeon).", "Together these used 27 vCPU-minutes."]}}